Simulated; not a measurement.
{"formula": "La2ZrSe5", "space_group": "Pnma", "property": "orbital make-up of the electronic states", "method": {"name": "r²SCAN+rVV10, with Löwdin's projections of the states", "program": "our DFT code", "known_error": "In our tests on 61 crystals, our DFT code and VASP agreed within 0.05 eV on a centre and 1 point on a share nine times in ten, but another choice of orbitals often changes a share by 10 to 60% of itself, and typically moves a centre by 0.1 eV, or by 0.3 for an early metal's d and 0.7 for a metal's p."}, "notes": ["Our DFT code projects the states on free atoms' orbitals, made orthogonal by Löwdin's method, and our own script averages over energy, so counts and shares are approximate.", "A shell's centre is the mean energy of the middle 80% of its filled states, over all its element's atoms, and its marks are the means around their 10% and 90% points. Its count includes its share of the bonds, so a formally empty shell has one too.", "The shares of the highest filled and the lowest empty state are means over any states that are degenerate with them. Those within 0.3 eV can differ, since a flatter band nearby can outweigh that state.", "The rest of the states lies in shells that aren't named, such as most elements' outer s, or in no orbital, as between the atoms. Most metals' empty p shells aren't projected on, so their neighbours' counts and shares take in part of that weight.", "The d shell of La is wide enough to take in part of the neighbours' states, so its weight in the filled states can be too high.", "The f shell of La is empty in the free atom, so its count is mixed in from other states, and its weight in the filled states depends much on the projection.", "r²SCAN puts the empty f levels of La too low, so their share of the lowest empty states can be too high.", "These states are calculated without spin–orbit coupling, which would split Se 4p."], "caution": "The crystal's structure or ground state is in some doubt; see the notes after the results.", "structure": {"cell": {"a": 11.999, "b": 8.558, "c": 7.734}, "sites": [["La", "8d", 0.1724, 0.0001, 0.0568], ["Zr", "4c", 0.0099, 0.25, 0.5756], ["Se", "4c", 0.0048, 0.25, 0.9445], ["Se", "4c", 0.1913, 0.25, 0.3572], ["Se", "4c", 0.2908, 0.25, 0.8388], ["Se", "8d", 0.0747, 0.5366, 0.6771]], "relaxed_in": "r²SCAN+rVV10", "starting_structure": "a calculated one from the Materials Project"}, "values": {"filled_shells": {"La 5d": {"electrons_per_atom": 1.8, "centre_eV": null, "lower_mark_eV": null, "upper_mark_eV": -1.4}, "La 4f": {"electrons_per_atom": 0.2, "centre_eV": -1.85, "lower_mark_eV": -3.5, "upper_mark_eV": -0.7}, "Zr 4d": {"electrons_per_atom": 2.6, "centre_eV": null, "lower_mark_eV": null, "upper_mark_eV": -1.1}, "Se 4p": {"electrons_per_atom": 4.6, "centre_eV": -2.63, "lower_mark_eV": -4.3, "upper_mark_eV": -1.0}}, "shares_within_0.3_eV_of_the_valence_band_top_percent": {"Se 4p": 88, "Zr 4d": 4, "La 5d": 3, "La 4f": 2, "the rest": 3}, "shares_within_0.3_eV_of_the_conduction_band_bottom_percent": {"La 5d": 56, "Zr 4d": 16, "La 4f": 13, "Se 4p": 8, "the rest": 8}, "shares_of_the_highest_filled_state_percent": {"Se 4p": 92, "La 5d": 2, "La 4f": 1, "Zr 4d": 1, "the rest": 3}, "shares_of_the_lowest_empty_state_percent": {"La 5d": 69, "La 4f": 10, "Se 4p": 8, "Zr 4d": 5, "the rest": 9}}, "ground_state": {"method": "r²SCAN+rVV10", "program": "our DFT code", "energy_above_hull_meV_per_atom": 0, "magnetic_order": "none"}, "notes_on_the_results": {"notes": ["Part of La 5d lies far down, among the s bands, which pull its lower mark down to −11.7 eV, and can pull its centre too, which comes out at −3.72 eV, so neither is given as a value.", "Part of Zr 4d lies far down, among the s bands, which pull its lower mark down to −8.7 eV, and can pull its centre too, which comes out at −2.97 eV, so neither is given as a value.", "Energies are from the valence-band top, and states are counted down to −12 eV, or −17 for La 5d, Zr 4d and Se 4p. A shell may have gaps between its marks, so its centre is a mean and needn't be a level. Weight in a distant band can pull a mark far out, and the centre too.", "The remaining notes are on the crystal's structure and ground state.", "At its size, the gap in r²SCAN+rVV10 is typically 20 to 40% too narrow, by our tests, and can be under half the real one."]}, "run_times": {"this_property": ["Our DFT code, r²SCAN+rVV10 single point with density of states (32 atoms, 36 k-points, 245-point k-mesh for the density of states): 2.3 min on 16 vCPUs (AMD EPYC)."]}}